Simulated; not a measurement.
{"series": "Core levels after adsorption of Cl2 on monoclinic HfO₂(-111)", "what_changes": "how the surface is ended", "about": "These values are gathered from the members' own records, and the series may have further members that aren't given here. A pair of members is compared in the methods that have both. The methods disagree on it if two put it in opposite orders, each by more than any stated margin, and it's otherwise too close to tell if one is within that margin. Signs are counted likewise. A percentage is null where the mean size is within the margin. Agreement between methods doesn't show that they're right.", "quantities": [{"quantity": "Cl 2p3/2 binding energy from the clean face's vacuum level, in eV", "methods_and_checks": ["Plane-wave PAW DFT in VASP 6.6.1, as the difference of total energies with and without a core hole, corrected on a surface for the hole's periodic images. Each functional takes the same structure, which r²SCAN+rVV10 in our DFT code relaxed, mostly from a learned potential's proposal. Each element's binding energies are tied to one measured line, so the functionals' agreement on their size shows little, and it's their changes between members that test them. The runs have a frozen core, and on our test molecules r²SCAN's 2p shifts of Al, Si, P and S were on average 6 to 7% larger than all-electron PySCF's, by up to 0.6 eV, and some metals' were off by as large a share or more. A small shift whose initial- and final-state parts nearly cancel can be off by a larger one. A member with unlike atoms of an element gives the sort that its note names. Unless the quantity names an element, that atom can be of another element from one member to the next, as the one that binds comes first. Outside metals each face has its own zero, its vacuum level, so a change of binding energy between faces includes that of their potentials, and spectra wouldn't show it as it stands. Members can differ in their site and coverage, and their own records have the known errors."], "members": [{"member": "bare monoclinic HfO₂(-111)", "note": "2p3/2 of Cl in Cl2, bonded to Cl, and to Hf of the surface; its own record has a doubt; its sort is unchecked against measurements. Its energy was slow to settle, probably as electrons drifted into a level that the hole pulls down, so every functional's value may include some or all of that transfer.", "r²SCAN": 206.32, "HSE06": 206.71, "PBEsol": 206.29}, {"member": "hydroxylated monoclinic HfO₂(-111), with 2.3 terminal OH and 2.3 bridging OH per nm²", "note": "2p3/2 of Cl in Cl2, bonded to Cl, and to Hf of the surface; its own record has a doubt; its sort is unchecked against measurements. Its energy was slow to settle, probably as electrons drifted into a level that the hole pulls down, so every functional's value may include some or all of that transfer. Its values, but for PBEsol's, are from a second start, which stops sooner, with less transfer of electrons, and where a transfer is real the first may be the better.", "r²SCAN": 205.57, "HSE06": 205.82, "PBEsol": 205.44}], "agreement": {"margin": 0.1, "all methods": {"on_each_member's_sign": {"agree": 2, "disagree": 0}, "on_each_pair's_order": {"agree": 1, "disagree": 0}}, "HSE06 against r²SCAN": {"on_each_member's_sign": {"agree": 2, "disagree": 0}, "on_each_pair's_order": {"agree": 1, "disagree": 0}, "mean_difference": 0.32, "mean_absolute_difference_as_percent_of_the_mean_size": 0.2, "mean_absolute_difference_in_changes_between_members_as_percent_of_their_mean_size": 18.7}, "PBEsol against r²SCAN": {"on_each_member's_sign": {"agree": 2, "disagree": 0}, "on_each_pair's_order": {"agree": 1, "disagree": 0}, "mean_difference": -0.08, "mean_absolute_difference_as_percent_of_the_mean_size": 0.0, "mean_absolute_difference_in_changes_between_members_as_percent_of_their_mean_size": 13.3}}}, {"quantity": "shift from free Cl2's Cl bonded to Cl, in eV", "methods_and_checks": ["Plane-wave PAW DFT in VASP 6.6.1, as the difference of total energies with and without a core hole, corrected on a surface for the hole's periodic images. Each functional takes the same structure, which r²SCAN+rVV10 in our DFT code relaxed, mostly from a learned potential's proposal. Each element's binding energies are tied to one measured line, so the functionals' agreement on their size shows little, and it's their changes between members that test them. The runs have a frozen core, and on our test molecules r²SCAN's 2p shifts of Al, Si, P and S were on average 6 to 7% larger than all-electron PySCF's, by up to 0.6 eV, and some metals' were off by as large a share or more. A small shift whose initial- and final-state parts nearly cancel can be off by a larger one. A member with unlike atoms of an element gives the sort that its note names. Unless the quantity names an element, that atom can be of another element from one member to the next, as the one that binds comes first. Outside metals each face has its own zero, its vacuum level, so a change of binding energy between faces includes that of their potentials, and spectra wouldn't show it as it stands. Members can differ in their site and coverage, and their own records have the known errors."], "members": [{"member": "bare monoclinic HfO₂(-111)", "note": "2p3/2 of Cl in Cl2, bonded to Cl, and to Hf of the surface; counted from free Cl2's Cl bonded to Cl; its own record has a doubt; its sort is unchecked against measurements. Its energy was slow to settle, probably as electrons drifted into a level that the hole pulls down, so every functional's value may include some or all of that transfer.", "r²SCAN": -1.6, "HSE06": -1.19, "PBEsol": -1.61}, {"member": "hydroxylated monoclinic HfO₂(-111), with 2.3 terminal OH and 2.3 bridging OH per nm²", "note": "2p3/2 of Cl in Cl2, bonded to Cl, and to Hf of the surface; counted from free Cl2's Cl bonded to Cl; its own record has a doubt; its sort is unchecked against measurements. Its energy was slow to settle, probably as electrons drifted into a level that the hole pulls down, so every functional's value may include some or all of that transfer. Its values, but for PBEsol's, are from a second start, which stops sooner, with less transfer of electrons, and where a transfer is real the first may be the better.", "r²SCAN": -2.35, "HSE06": -2.07, "PBEsol": -2.46}], "agreement": {"margin": 0.1, "all methods": {"on_each_member's_sign": {"agree": 2, "disagree": 0}, "on_each_pair's_order": {"agree": 1, "disagree": 0}}, "HSE06 against r²SCAN": {"on_each_member's_sign": {"agree": 2, "disagree": 0}, "on_each_pair's_order": {"agree": 1, "disagree": 0}, "mean_difference": 0.345, "mean_absolute_difference_as_percent_of_the_mean_size": 17.5, "mean_absolute_difference_in_changes_between_members_as_percent_of_their_mean_size": 17.3}, "PBEsol against r²SCAN": {"on_each_member's_sign": {"agree": 2, "disagree": 0}, "on_each_pair's_order": {"agree": 1, "disagree": 0}, "mean_difference": -0.06, "mean_absolute_difference_as_percent_of_the_mean_size": 3.0, "mean_absolute_difference_in_changes_between_members_as_percent_of_their_mean_size": 13.3}}}, {"quantity": "shift from the substrate's own line, of a surface atom that the species has changed, in eV", "methods_and_checks": ["Plane-wave PAW DFT in VASP 6.6.1, as the difference of total energies with and without a core hole, corrected on a surface for the hole's periodic images. Each functional takes the same structure, which r²SCAN+rVV10 in our DFT code relaxed, mostly from a learned potential's proposal. Each element's binding energies are tied to one measured line, so the functionals' agreement on their size shows little, and it's their changes between members that test them. The runs have a frozen core, and on our test molecules r²SCAN's 2p shifts of Al, Si, P and S were on average 6 to 7% larger than all-electron PySCF's, by up to 0.6 eV, and some metals' were off by as large a share or more. A small shift whose initial- and final-state parts nearly cancel can be off by a larger one. A member with unlike atoms of an element gives the sort that its note names. Unless the quantity names an element, that atom can be of another element from one member to the next, as the one that binds comes first. Outside metals each face has its own zero, its vacuum level, so a change of binding energy between faces includes that of their potentials, and spectra wouldn't show it as it stands. Members can differ in their site and coverage, and their own records have the known errors."], "members": [{"member": "bare monoclinic HfO₂(-111)", "note": "4f7/2 of surface Hf bonded to 6 O, and to Cl of the species; its sort is unchecked against measurements", "r²SCAN": 0.06, "HSE06": 0.07, "PBEsol": 0.04}, {"member": "hydroxylated monoclinic HfO₂(-111), with 2.3 terminal OH and 2.3 bridging OH per nm²", "note": "4f7/2 of surface Hf bonded to 6 O, and to Cl of the species; its sort is unchecked against measurements", "r²SCAN": 0.19, "HSE06": 0.23, "PBEsol": 0.18}], "agreement": {"margin": 0.1, "all methods": {"on_each_member's_sign": {"agree": 1, "disagree": 0, "too_close_to_tell": 1}, "on_each_pair's_order": {"agree": 1, "disagree": 0}}, "HSE06 against r²SCAN": {"on_each_member's_sign": {"agree": 1, "disagree": 0, "too_close_to_tell": 1}, "on_each_pair's_order": {"agree": 1, "disagree": 0}, "mean_difference": 0.025, "mean_absolute_difference_as_percent_of_the_mean_size": 20.0, "mean_absolute_difference_in_changes_between_members_as_percent_of_their_mean_size": 23.1}, "PBEsol against r²SCAN": {"on_each_member's_sign": {"agree": 1, "disagree": 0, "too_close_to_tell": 1}, "on_each_pair's_order": {"agree": 1, "disagree": 0}, "mean_difference": -0.015, "mean_absolute_difference_as_percent_of_the_mean_size": 12.0, "mean_absolute_difference_in_changes_between_members_as_percent_of_their_mean_size": 7.7}}}]}